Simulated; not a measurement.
{"formula": "Cs3CeAc3Te8", "space_group": "R-3m", "property": "electric field gradients and quadrupole couplings", "method": {"name": "r²SCAN+rVV10", "program": "dft", "known_error": "In our tests on 74 crystals, 83 quadrupole couplings of various elements lay typically 10% from the measured ones, and within 25% four times in five, though small ones can be far off."}, "notes": ["The gradients are for atoms at rest. Vzz is the tensor's principal value of largest size. A coupling is the size of eQVzz/h, for the isotope's tabulated quadrupole moment Q (Stone, IAEA, INDC(NDS)-0833, 2021). A site's number counts its element's sites in the structure's order.", "Spin–orbit coupling is left out, which can move the gradients at and beside Ce and Te. In our tests it moved some heavy elements' by next to nothing, and Bi's in Bi₂Se₃ by over half.", "We haven't compared a gradient at Ac with measurement, so the known error doesn't cover it.", "The remaining notes are on the crystal's structure and ground state.", "r²SCAN leaves the 4f electron of trivalent Ce at the Fermi level, which can make an insulator a metal. A partly filled 4f shell has several states in r²SCAN, and a calculation can end in one that is up to 0.1 eV per atom above the lowest.", "Without spin–orbit coupling, a narrow gap in r²SCAN+rVV10 of a compound of Sb, Te, Hg or Tl can be too wide as well as too narrow.", "With spin–orbit coupling a gap in r²SCAN+rVV10 is usually too narrow, so it needn't be nearer the real one than the gap without."], "caution": "The crystal's structure or ground state is in some doubt; see the notes after the results.", "structure": {"cell": {"a": 9.546, "c": 26.988}, "sites": [["Cs", "9d", 0.5, 0, 0.5], ["Ce", "3a", 0, 0, 0], ["Ac", "9e", 0.5, 0, 0], ["Te", "6c", 0, 0, 0.2647], ["Te", "18h", 0.1567, 0.8433, 0.0646]], "relaxed_in": "r²SCAN+rVV10", "starting_structure": "a calculated one from the Alexandria database"}, "values": {"sites": {"Cs": {"Vzz_1e21_V_per_m2": -6.94, "asymmetry": 0.19, "Vzz_axis": "along c", "isotope": "133Cs", "quadrupole_coupling_size_MHz": 0.575, "highest_NQR_line_MHz": 0.123}, "Ce": {"Vzz_1e21_V_per_m2": 3.04, "asymmetry": 0.0}, "Ac": {"Vzz_1e21_V_per_m2": 8.51, "asymmetry": 0.22}, "Te1": {"Vzz_1e21_V_per_m2": 2.46, "asymmetry": 0.0}, "Te2": {"Vzz_1e21_V_per_m2": 3.9, "asymmetry": 0.44}}}, "ground_state": {"method": "r²SCAN+rVV10", "program": "dft", "energy_above_hull_meV_per_atom": 73, "magnetic_order": "none"}, "notes_on_the_results": {"notes": ["The remaining notes are on the crystal's structure and ground state.", "Its Ce comes out tetravalent, with no moment, which is doubtful in a compound without N, O, F or Cl: in our tests Ce was trivalent in all 30 such compounds that had a gap and a measured structure, though most of their formulas ask for that. So the real crystal, if it exists, may have moments on Ce, and then a narrower gap or none, whatever the method's usual error."]}, "run_times": {"this_property": ["r²SCAN+rVV10 single point with electric field gradients (15 atoms, 4×4×4 k-mesh): 4.6 min on 4 vCPUs (Intel Xeon)."]}}